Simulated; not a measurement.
{"formula": "Hf2Zn", "space_group": "I4/mmm", "property": "phonon-limited electrical resistivity", "method": {"name": "Harmonic phonons and their coupling to the electrons by linear response in PBEsol, with spin–orbit coupling, and then the Boltzmann equation, whose result our own script scales to the converged plasma energy", "program": "dft", "known_error": "In our tests on 16 heavy metals it gave 0.6 to 1.3 times the measured resistivities, and typically 0.85 times."}, "notes": ["The mesh of phonons stands for a supercell 11 Å wide. The electrons' smearing of 0.4 eV, with which the phonons were calculated, can hide a weak charge-density wave. For the sums over the Fermi surface, the phonons and their coupling were interpolated onto a much denser mesh.", "The resistivity that is given without an axis is the inverse of the conductivity's mean over directions, the mean free path is a mean too, and the plasma energy a root mean square.", "In our tests on 19 superconductors, which were without spin–orbit coupling, λ in PBEsol missed the value inferred from experiment by a factor of 1.4 on average.", "It's in PBEsol since we don't run r²SCAN's linear response with spin–orbit coupling."], "caution": "Some of these results are doubtful; see the notes after them.", "values": {"resistivity_300K_microohm_cm": 33, "resistivity_by_axis_300K_microohm_cm": {"a": 27, "c": 55}, "resistivity_rise_300K_percent_per_K": 0.35, "resistivity_77K_microohm_cm": 6.2, "resistivity_of_8nm_wire_along_best_of_three_axes_300K_microohm_cm": 39, "current_weighted_mean_free_path_300K_nm": 4.1, "drude_lifetime_300K_fs": 8.5, "electronic_thermal_conductivity_by_wiedemann_franz_300K_W_per_m_K": 22, "plasma_energy_eV": 4.2, "plasma_energy_by_axis_eV": {"a": 4.6, "c": 3.1}, "root_mean_square_fermi_speed_1e6_m_per_s": 0.43, "states_of_both_spins_at_fermi_level_per_eV_per_atom": 0.7, "electron_phonon_coupling_lambda": 0.46, "transport_electron_phonon_coupling": 0.49, "phonon_energy_below_which_half_of_the_transport_coupling_lies_meV": 12, "phonon_energy_below_which_half_of_the_resistivity_at_77K_lies_meV": 11}, "structure": {"cell": {"a": 3.234, "c": 11.2}, "sites": [["Hf", "4e", 0, 0, 0.3416], ["Zn", "2a", 0, 0, 0]], "relaxed_in": "r²SCAN", "starting_structure": "a calculated one from the Materials Project"}, "ground_state": {"method": "r²SCAN", "program": "dft", "energy_above_hull_meV_per_atom": 0, "magnetic_order": "none"}, "notes_on_the_results": {"notes": ["The values aren't for the structure given, but for the one to which it relaxes again in PBEsol without spin–orbit coupling, where its volume is 2.4% smaller.", "In μΩ cm, the resistivity is 1207 times the transport coupling, λ_tr, over the square of the plasma energy in eV, times 0.98 for how fully 300 K excites the phonons, and times 0.99 for the rest: the current favours the states that scatter least, and the bands change within kT of the Fermi level. The rise with temperature and the value at 77 K are by Ziman's formula, which at 77 K lay 10 to 80% above the full Boltzmann equation in our tests.", "The wire is a square one along a, the best of three directions at right angles, whose walls scatter every electron diffusely. Wires in other directions may differ: in our two tests on cubic metals, they gave up to 7% more in NiAl, and about twice as much in ReO₃.", "The mean free path isn't scaled to the converged plasma energy, and its convergence with the mesh for the Fermi surface wasn't checked. With an eighth of the points on the mesh for the Fermi surface, the resistivity comes out within 1%, and the wire's differs by under 1%. The full mesh's density of states is within 3% of the converged one. The phonons' own mesh wasn't refined. The phonons were calculated directly at none of the wavevectors that would double the primitive cell, so an instability there could be missed."]}, "run_times": {"this_property": ["PBEsol single point (3 atoms, 147 k-points): 4 s on 4 vCPUs (Intel Xeon 6975P-C).", "PBEsol relaxation, 2 runs (3 atoms): 9 s (800 k-points, 6 steps) and 17 s (3,888 k-points, 4 steps) on 4 vCPUs (Intel Xeon).", "PBEsol+SOC DFPT electron–phonon coupling with its ground state, Boltzmann resistivity and Eliashberg equations (3 atoms, 675 k-points, 25-point q-mesh, 12,800-point fine k- and q-mesh): 2.9 h on 60 vCPUs (Intel Xeon).", "Together these used 172 vCPU-hours."]}}